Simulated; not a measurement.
{"formula": "CrCo2Zn", "space_group": "P4/mmm", "property": "relaxed structure and formation energy", "method": {"name": "r²SCAN", "program": "dft", "known_error": "On magnetic metals in our tests, it missed measured formation enthalpies by 0.08 eV per atom and volumes by 2% on average. Its competing phases and elements may have used any of our builds. Put on one zero, their energies agreed within 0.13 meV per atom in nine of ten, but about one magnetic run in fifty ended in another state."}, "notes": ["The hull is built from a list of measured and predicted phases of these elements, in the same method. Most of those were relaxed by a learned potential and then loosely by DFT, which in a few left the potential's cell as it was.", "In our tests the cohesive energies of 22 transition metals missed by 0.4 eV per atom on average, and a compound carries its elements' errors in proportion.", "The states at the Fermi level are averaged over about 0.1 eV.", "r²SCAN puts the magnetic metals Cr, Fe and Co too low in energy beside many of their compounds, so one that has been made can seem unstable, most of all where that element is among its competing phases. In our tests, the formation energies of CoSb, Co₂P, Zr₂Co, HfCo₂, FeGe, FeSi and Cr₃Si lay about 0.1 to 0.2 eV per atom above measured ones, but those of Pt's alloys with Cr or Fe (CrPt₃, FePt, FePt₃ and Fe₃Pt) lay about as far below.", "r²SCAN can give a metal moments that are too large, or that the real one lacks, and can choose the wrong order."], "caution": "Some of these results are doubtful; see the notes after them.", "values": {"formation_energy_eV_per_atom": 0.109, "energy_above_hull_meV_per_atom": 151, "cohesive_energy_eV_per_atom": 3.49, "band_gap_eV": 0.0, "states_at_fermi_level_per_eV_per_atom": 0.57, "unenhanced_sommerfeld_coefficient_mJ_per_K2_per_mol_of_atoms": 1.34, "density_g_per_cm3": 8.42, "volume_Å3_per_atom": 11.6, "magnetic_order": "antiferromagnetic", "kind_of_order_is_decided_in_this_method": true, "net_moment_μB_per_formula_unit": 0.0, "dimensions_of_bonding": 3, "is_polar": false, "nearest_neighbours_Å": {"Cr–Co": 2.42, "Co–Zn": 2.52}, "neighbours": {"Cr": "8 Co at 2.42 Å, 4 Cr at 2.82 Å and 2 Zn at 2.92 Å", "Co": "4 Cr at 2.42 Å, 4 Zn at 2.52 Å and 5 Co (1 at 2.75 and 4 at 2.82 Å)", "Zn": "8 Co at 2.52 Å, 4 Zn at 2.82 Å and 2 Cr at 2.92 Å"}, "lowest_mixture_of_other_formulas": [{"formula": "Co", "share_of_atoms": 0.5}, {"formula": "CrZn2", "space_group": "P6_3/mmc", "share_of_atoms": 0.375, "formation_energy_eV_per_atom": -0.114, "structure_is_by_analogy": true}, {"formula": "Cr", "share_of_atoms": 0.125}], "energy_above_that_mixture_meV_per_atom": 151}, "structure": {"cell": {"a": 2.82, "c": 5.834}, "sites": [["Cr", "1a", 0, 0, 0], ["Co", "2h", 0.5, 0.5, 0.2359], ["Zn", "1b", 0, 0, 0.5]], "relaxed_in": "r²SCAN", "before_relaxation": {"source": "a calculated one from the Alexandria database", "space_group": "Pmmm", "cell": {"a": 2.59, "b": 3.295, "c": 5.352}, "sites": [["Cr", "1a", 0, 0, 0], ["Co", "2t", 0.5, 0.5, 0.2351], ["Zn", "1c", 0, 0, 0.5]]}}, "notes_on_the_results": {"notes": ["DFT reaches this structure both by itself and after a learned potential has taken the relaxation's first steps. No distortion of lower symmetry was looked for, except any that an order of spins or orbitals brings, so the crystal may be unstable against one.", "The crystal's relaxation began in space group Pmmm with 4 atoms in the primitive cell, and ended within 0.03 Å of the higher symmetry of space group P4/mmm.", "The formation energy is relative to antiferromagnetic bcc Cr, ferromagnetic fcc Co (lower in r²SCAN than its usual form) and hcp Zn.", "Another structure of this formula, one built by analogy with a form of VCo₂Zn, in space group Fm-3m, lies 50 meV per atom above the crystal.", "In its magnetic order, a distortion strains the crystal by up to 0.6% and shifts atoms by up to 0.05 Å, which is averaged out in the structure that is given."]}, "run_times": {"relaxation_and_ground_state": ["The learned potential PET-OMat, first guess at the structure, which DFT may not use (4 atoms): 10 s on 4 vCPUs (AMD EPYC).", "r²SCAN single point, 35 runs: from 10 s (4 atoms, 648 k-points, light settings) to 39 s (8 atoms, 324 k-points, spin-polarised, light settings) on 4 vCPUs (Intel Xeon), summing to 12 min.", "r²SCAN single point, 4 runs (spin-polarised): from 16 s (16 atoms, 192 k-points, light settings) to 68 s (16 atoms, 1,152 k-points) on 16 vCPUs, summing to 1.9 min.", "r²SCAN relaxation, 12 runs (spin-polarised): from 7 s (8 atoms, 392 k-points, 2 steps) to 65 s (16 atoms, 210 k-points, 6 steps) on 16 vCPUs, summing to 5.1 min.", "r²SCAN relaxation, 2 runs (4 atoms, spin-polarised): 11 s (294 k-points, 2 steps) and 26 s (320 k-points, 8 steps) on 4 vCPUs (Intel Xeon).", "r²SCAN single point with band energies (16 atoms, 1,152 k-points, bands at 212 k-points, spin-polarised): 86 s on 16 vCPUs (Intel Xeon).", "Together these used 3.1 vCPU-hours."]}}